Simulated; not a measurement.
{"formula": "Cs2CaCdBi2", "space_group": "P-4m2", "property": "orbital make-up of the electronic states", "method": {"name": "r²SCAN+rVV10, with Löwdin's projections of the states", "program": "our DFT code", "known_error": "In our tests on 61 crystals, our DFT code and VASP agreed within 0.05 eV on a centre and 1 point on a share nine times in ten, but another choice of orbitals often changes a share by 10 to 60% of itself, and typically moves a centre by 0.1 eV, or by 0.3 for an early metal's d and 0.7 for a metal's p."}, "notes": ["Our DFT code projects the states on free atoms' orbitals, made orthogonal by Löwdin's method, and our own script averages over energy, so counts and shares are approximate.", "A shell's centre is the mean energy of the middle 80% of its filled states, over all its element's atoms, and its marks are the means around their 10% and 90% points. Its count includes its share of the bonds, so a formally empty shell has one too.", "In our tests against measurement (in arXiv:1505.05245 and arXiv:2007.11150), r²SCAN put the d states of Zn and Cd 1.6 to 3.2 eV too high.", "Energies are from the valence-band top, and states are counted down to −17 eV. A shell may have gaps between its marks, so its centre is a mean and needn't be a level. Weight in a distant band can pull a mark far out, and the centre too.", "The shares of the highest filled and the lowest empty state are means over any states that are degenerate with them. Those within 0.3 eV can differ, since a flatter band nearby can outweigh that state.", "The empty d shell of Ca is projected on for the shares, and not for the counts.", "The empty d shell of Cs isn't projected on, so the other atoms' shares take in part of that weight.", "The d shell of Ca is wide enough to take in part of the neighbours' states, so its weight in the filled states can be too high.", "These states are calculated without spin–orbit coupling, which would split Bi 6p and Cs 5p, and could mix or swap the make-up of the band edges.", "The remaining notes are on the crystal's structure and ground state.", "The ground state's two gaps alone don't show whether spin–orbit coupling has inverted the bands.", "Without spin–orbit coupling, the gap in r²SCAN+rVV10 of a compound of Pb, Bi or Po can be far wider than the real one, as it is in PbTe and Bi₂Te₃.", "With spin–orbit coupling a gap in r²SCAN+rVV10 is usually too narrow, unless the bands are inverted, so it needn't be nearer the real one than the gap without."], "caution": "Some of these results are doubtful; see the notes after them.", "structure": {"cell": {"a": 5.168, "c": 9.056}, "sites": [["Cs", "2g", 0, 0.5, 0.3563], ["Ca", "1a", 0, 0, 0], ["Cd", "1b", 0.5, 0.5, 0], ["Bi", "2g", 0, 0.5, 0.8044]], "relaxed_in": "r²SCAN+rVV10", "starting_structure": "a calculated one from the Open Quantum Materials Database"}, "values": {"filled_shells": {"Cs 5p": {"electrons_per_atom": 6.0, "centre_eV": -9.44, "lower_mark_eV": -9.9, "upper_mark_eV": -9.2}, "Cd 4d": {"electrons_per_atom": 10.0, "centre_eV": -8.36, "lower_mark_eV": -8.6, "upper_mark_eV": -8.2}, "Bi 6s": {"electrons_per_atom": 1.8, "centre_eV": -9.83, "lower_mark_eV": -10.4, "upper_mark_eV": -7.9}, "Bi 6p": {"electrons_per_atom": 4.7, "centre_eV": -0.98, "lower_mark_eV": -2.8, "upper_mark_eV": -0.3}}, "shares_within_0.3_eV_of_the_valence_band_top_percent": {"Bi 6p": 81, "Ca 3d": 13, "Cd 4d": 1, "the rest": 6}, "shares_within_0.3_eV_of_the_conduction_band_bottom_percent": {"Bi 6p": 22, "Bi 6s": 12, "Ca 3d": 1, "the rest": 64}, "shares_of_the_highest_filled_state_percent": {"Bi 6p": 77, "Ca 3d": 19, "Cd 4d": 1, "the rest": 3}, "shares_of_the_lowest_empty_state_percent": {"Bi 6p": 15, "Bi 6s": 14, "the rest": 70}}, "ground_state": {"method": "r²SCAN+rVV10", "program": "our DFT code", "energy_above_hull_meV_per_atom": 0, "magnetic_order": "none"}, "notes_on_the_results": {"notes": ["The highest energy at which Cs 5p holds most of the states is −9.08 eV, and the next band begins 0.60 eV above that.", "At the conduction-band bottom the band is so light that few k-points lie near it, so the shares within 0.3 eV of it may be off by 10 points.", "The rest of the states lies in shells that aren't named, such as most elements' outer s, or in no orbital, as between the atoms. At the conduction-band bottom it is so large that the named shells are a poor description. Most metals' empty p shells aren't projected on, so their neighbours' counts and shares take in part of that weight."]}, "run_times": {"this_property": ["Our DFT code, r²SCAN+rVV10 single point with density of states, 2 runs (6 atoms, 144 k-points, 726-point k-mesh for the density of states): 18 to 20 s each on 16 vCPUs (AMD EPYC).", "Of these, the runs added for the analysis of the shells (methods run: r²SCAN+rVV10) used 4.8 vCPU-minutes.", "Of these, the runs added for the analysis of the band edges (methods run: r²SCAN+rVV10) used 5.3 vCPU-minutes.", "A calculation may also rest on runs that weren't added for it."]}}